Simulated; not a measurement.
{"formula": "KBH4", "space_group": "P4_2/nmc", "property": "lattice thermal conductivity", "of": {"temperature_K": 600}, "method": {"name": "the phonons' Boltzmann equation with three-phonon, four-phonon and isotope scattering, and wave-like tunnelling between branches, on forces from r²SCAN", "program": "The DFT code, phono3py 4.13 and FourPhonon 1.3, with our own scripts for the force constants", "known_error": "In our tests near 300 K, some in PBEsol, crystals that were too anharmonic for this method or had imaginary modes came out at 0.3 to 4 times the measured value."}, "notes": ["Wavevectors q are in the reciprocal axes of the conventional cell.", "The remaining notes are on the crystal's structure and ground state.", "The gap in r²SCAN is typically 20 to 30% too narrow, by our tests."], "caution": "Some of these results are doubtful; see the notes after them.", "structure": {"origin_choice": 2, "cell": {"a": 4.676, "c": 6.555}, "sites": [["K", "2a", 0.75, 0.25, 0.75], ["B", "2b", 0.75, 0.25, 0.25], ["H", "8g", 0.25, 0.5362, 0.6423]], "relaxed_in": "r²SCAN", "starting_structure": "a measured one, of the deuterated compound, from the Crystallography Open Database"}, "values": {"conductivity_W_per_m_K": null}, "ground_state": {"method": "r²SCAN", "program": "dft", "energy_above_hull_meV_per_atom": 0, "magnetic_order": "none"}, "notes_on_the_results": {"notes": ["The conductivity isn't settled, since the calculation gives its phonons a mean width of 43.8% of their frequencies, counting none as over 100%, which is too wide for the method, whose limit is 8%. That width may be the method's error, since the crystal has stiff bonds, with phonons up to 2410 cm⁻¹, and where such bonds swing, as in a molecular ion, this method can overstate four-phonon scattering. Without four-phonon scattering, whose calculated rates are unsure once they are so high, the mean width would be 5.3%. The fitted force constants give no imaginary phonon.", "The solution itself came to 2.92 W/(m K), as a mean over directions. That and the figures below may be far off, and count as no values. In our tests, crystals that were too anharmonic mostly came out at 0.4 to 0.9 times their measured conductivities, but CuI at 4 times. The force constants were fitted to the forces in 76 randomly displaced supercells, with Born charges found by perturbation theory with r²SCAN.", "By direction, the solution came to 2.90 W/(m K) in the plane of a and b, and 2.95 along c.", "The heat capacity is 2.28 MJ/(m³ K). In displacements as large as classical thermal motion's, the cubic forces are 28% of the harmonic ones. The strongest bonds set that figure, which says little of a loosely held atom. Over all the modes, most of which carry little heat, the phonons' widths are on average 43.8% of their frequencies, and would be 5.3% without four-phonon scattering. Four-phonon collisions make 42% of the scattering of those that carry the heat.", "Half of the heat is carried by phonons below 54 cm⁻¹, and nine tenths below 103, in a spectrum that reaches 2410 and whose widest gap runs from 1263 to 2351. Half is carried by free paths of over 5.8 nm, in modes that hold 1.3% of the heat capacity. Half is carried by phonons that are faster than 2.3 km/s, and half by those that live longer than 1.9 ps. These medians follow whichever modes still carry the heat, so more scattering can raise them.", "By frequency, in steps of 20 cm⁻¹ from zero, the shares of the heat are 14, 17, 24, 22, 12, 4 and 4%, with 3% above 140. By branch, counted from the lowest at each wavevector, the first 6 carry 43, 24, 16, 4, 8 and 2%, and the other 30 together 2%.", "These are the 8 modes with the largest shares of the heat on this mesh of 847 wavevectors, each with its number of equivalent wavevectors, its frequency, speed and lifetime, and their joint share: branch 1 at q = (1/11, 0, 0), ×4, 14 cm⁻¹, 2.2 km/s, 49 ps, 6.2%; branch 1 at q = (1/11, 1/11, 0), ×4, 19 cm⁻¹, 2.1 km/s, 30 ps, 3.1%; branch 1 at q = (1/11, 1/11, 1/7), ×8, 29 cm⁻¹, 2.5 km/s, 10 ps, 2.8%; branch 3 at q = (1/11, 0, 1/7), ×8, 46 cm⁻¹, 4.9 km/s, 2.3 ps, 2.7%; branch 2 at q = (0, 0, 1/7), ×2, 16 cm⁻¹, 2.1 km/s, 37 ps, 2.6%; branch 1 at q = (0, 0, 1/7), ×2, 16 cm⁻¹, 2.1 km/s, 37 ps, 2.6%; branch 3 at q = (1/11, 0, 0), ×4, 32 cm⁻¹, 4.9 km/s, 4.1 ps, 2.5%; branch 2 at q = (1/11, 1/11, 0), ×4, 25 cm⁻¹, 2.5 km/s, 16 ps, 2.3%. The modes nearest Γ also stand for the longer waves that the mesh misses, so their shares, and those of the lowest frequencies, depend on the mesh. The four-phonon rates are sampled at random, so the lifetime and share of a mode that is scattered mostly that way can be far off.", "It would be 29% higher without four-phonon scattering, the same with one isotope of each element, and the same by relaxation times, which treat every collision as resisting the flow. Tunnelling between modes gives 69% of it, or 2.0 W/(m K), which is left out of the shares of the heat above. Our own correction for the longest sound waves, which phono3py's mesh samples poorly, gives 4% of the conductivity. In grains of 100 nm, whose walls scatter every phonon, it is 2.79 W/(m K), or 96% as much. That includes 2.0 W/(m K) of tunnelling, which was calculated again with the walls' scattering added to the modes' widths. Of the heat in those grains, tunnelling aside, half is carried below 61 cm⁻¹ and nine tenths below 111, and the lowest three branches carry 80%. With tunnelling, the conductivity within such a grain is 2.77 W/(m K) along a, 2.77 along b and 2.83 along c. Tunnelling isn't calculated again for the mean values without four-phonon scattering and with one isotope of each element, but is held at 2.0 W/(m K).", "By the fitted force constants, the lowest optical mode at Γ is 76 cm⁻¹, moving the atoms mostly perpendicular to c, with 84% of its kinetic energy on K and 12% on B; and the lowest mode of the waves that double the cell, at Z, is 46 cm⁻¹, moving the atoms mostly perpendicular to c, with 75% of its kinetic energy on K and 18% on B. A mode can be low because its atoms are heavy, so these shares needn't show which atom is held most loosely.", "At 600 K its phonons are strongly damped. Heat then also shifts their frequencies, which is left out, and can change the value by a third or more. The widths and the four-phonon share may be too high, and the conductivity too low, since the crystal has stiff bonds, with phonons up to 2410 cm⁻¹, and where such bonds swing, as in a molecular ion, this method can overstate four-phonon scattering. Hydrogen's zero-point motion is large, and its effect on the force constants is left out. In our test, r²SCAN gave LiH 1.5 times its measured conductivity, and NaH 3 times a pressed pellet's.", "A separate calculation of its harmonic spectrum, by frozen waves, found no imaginary mode at its own wavevectors."]}, "run_times": {"this_property": ["Drawing of randomly displaced supercells: 2 s on 4 vCPUs (AMD EPYC).", "r²SCAN single point, 62 runs: from 5 s (60 atoms, 2×2×2 k-mesh) to 12 s (60 atoms, 3×3×3 k-mesh) on 16 vCPUs (AMD EPYC), summing to 7.0 min.", "r²SCAN single point, 18 runs: from 9 s to 14 s (both of those: 36 atoms, 18 k-points) on 4 vCPUs (AMD EPYC), summing to 3.5 min.", "r²SCAN DFPT permittivity and Born charges with their ground state (12 atoms, 64 k-points, further k-points of its own for the field's response): 12 s on 4 vCPUs (AMD EPYC).", "phono3py and FourPhonon, phonon Boltzmann transport with three-phonon scattering and randomly sampled four-phonon processes, after a fit of force constants to given forces (12 atoms, 847 three-phonon q-points): 3.0 min on 16 vCPUs (AMD EPYC).", "Together these used 2.9 vCPU-hours."]}}